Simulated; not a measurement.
{"material": "amorphous SiO₂/largely crystalline HfO₂ with an oxide layer of 75% Ta and 25% Ce", "family": "dipole layers between amorphous silica and largely crystalline hafnia", "design": {"dopant": "Ce", "codopant": "Ta", "share": 75}, "added_cations_1e14_per_cm2": {"Ce": 1.81, "Ta": 5.44}, "method": "Learned potentials made this structure. NEP89 quenched the two films, and PET-MAD relaxed them, and then, with every mass set to 25 u, melted the middle of the stack at 5000 K, held it at 3200 K for 4.5 ps, cooled it to 1400 K in 9 ps and then to 100 K, and relaxed it. r²SCAN at 500 eV (PAW, Γ point, dipole correction) then relaxed it for up to 12 steps, towards 0.12 eV/Å. Atoms tagged 0 stayed where the potentials put them, and those tagged 2 moved as one body. The undoped stacks' and crystalline oxides' values were calculated beforehand in the DFT code, with the same PAW files. A threshold shift is the vacuum step of a blank, which is the same stack with a layer of HfO₂, less this stack's.", "check_against_measurements": "This method missed its check: for six elements, differences between mean shifts were 0.32 V off, where 0.25 was allowed and predicting no change gives 0.44. That supports a large change's direction, and not its size. The other quantities are unchecked. No measured shift was compared for Ce.", "limits": "There is no silicon channel, gate metal or fixed charge, and the layer was put at the interface by hand. The potentials have no explicit long-range electrostatics. PET-MAD's energies favour large dipoles more than r²SCAN's do, so it probably exaggerates differences between layers. The slab's free faces can set its gap. The melt's height is fixed by an assumed volume for each oxide, which the added thickness mostly repeats.", "note": "This is one small glass. Its step scatters from glass to glass by 0.6 to 1.2 V, depending on the layer, so only the mean of many is a prediction. A state's shares are as the DFT code divides it among the atoms, and another division would give other shares.", "zero_of_the_shifts": "The blank only adds HfO₂ to HfO₂, which should shift nothing, yet its vacuum step lies 0.26 ± 0.05 V from that of the stack with no layer, for an unknown cause. So the zero of these shifts is unsure by about that much, and those from the blank were mostly more negative than the measured ones.", "threshold_shift_of_all_cells_V": {"mean": -0.377, "standard_error": 0.063, "cells": 125, "mean_from_the_stack_with_no_layer": -0.113}, "r2SCAN": {"vacuum_step_hafnia_less_silica_eV": -1.498, "slab_gap_eV": 1.052, "highest_filled_state_shares": {"O": 0.94, "Si": 0.0, "Hf": 0.04, "Ta": 0.01, "Ce": 0.0}, "lowest_empty_state_shares": {"O": 0.05, "Si": 0.0, "Hf": 0.0, "Ta": 0.0, "Ce": 0.95}, "threshold_shift_V": -0.178, "largest_force_left_eV_per_angstrom": 0.265, "dopants": {"Ce": {"effective_coordination_number": 5.46, "oxygen_bond_angstrom": 2.249, "share_of_its_oxygens_on_Si": 0.25, "share_of_its_oxygens_on_Hf": 0.5}, "Ta": {"effective_coordination_number": 5.24, "oxygen_bond_angstrom": 1.953, "share_of_its_oxygens_on_Si": 0.17, "share_of_its_oxygens_on_Hf": 0.69}}, "Si_O_Si_bridges": 44, "oxygens_on_one_Si": 8, "O_O_bonds": 0}, "structure_from_the_learned_potentials": {"cell_angstrom": [10.5, 10.5, 30.0], "elements": "O O O O Si O O Si Si Si O O Si O O O O Si Si O O O O O Si Si O Si O O O O O Si Si Si O Si Si Si Si O O O O O O Si O O O O O O O O O O Si Si Si O O Si O O Si O O O Si O O O Hf O O Hf O O O Hf O O Hf O Hf Hf O O O O Hf Hf Hf O O O Hf Hf O O O O O O O Hf Hf Hf Hf O O Hf Hf O O O O Hf O O Hf Hf O Hf O Hf O O O Hf O O O O O O Hf O O O O O Ta O O O Ta O O Ta O O Ta O Ce O O O O O O O O Ce O Ta Ta O O", "tags": "010010111110011101101110100110101000000001110010011010100001000001101110212112121222212221121112211222222211111112221111121121121212121222221211111111111111111111111111111", "positions_angstrom": [[6.782, 2.084, 7.692], [1.162, 5.456, 11.018], [2.41, 1.189, 8.489], [6.141, 0.869, 5.452], [0.864, 5.957, 12.573], [6.708, 7.78, 6.72], [7.163, 6.163, 10.364], [0.155, 0.925, 11.69], [9.472, 3.632, 12.294], [8.233, 7.407, 10.14], [3.266, 3.556, 12.869], [4.824, 8.987, 5.573], [7.979, 6.825, 7.138], [5.227, 2.216, 12.147], [4.636, 6.19, 9.985], [10.403, 8.759, 14.983], [10.348, 5.186, 8.374], [2.562, 0.353, 9.893], [10.312, 5.327, 10.029], [9.706, 1.882, 8.094], [1.596, 1.019, 10.976], [8.083, 3.038, 12.954], [9.662, 6.733, 10.498], [5.014, 4.557, 7.889], [5.34, 0.832, 11.274], [10.426, 5.354, 6.758], [1.465, 5.712, 6.306], [2.66, 4.286, 14.187], [2.167, 9.336, 9.504], [2.702, 5.34, 8.584], [9.474, 4.066, 10.695], [10.083, 3.88, 6.202], [2.284, 9.302, 14.105], [9.359, 0.531, 8.928], [7.016, 2.098, 6.079], [4.957, 0.007, 6.18], [5.346, 5.989, 5.63], [6.513, 0.741, 8.549], [1.21, 9.049, 8.212], [5.143, 7.518, 6.24], [9.977, 2.309, 6.548], [7.772, 8.524, 11.2], [0.137, 10.167, 12.719], [10.086, 4.987, 13.044], [9.336, 6.486, 6.263], [7.905, 10.429, 8.567], [3.984, 0.278, 10.651], [2.366, 6.455, 7.457], [0.948, 1.643, 6.213], [6.104, 10.454, 12.38], [6.247, 1.226, 10.032], [7.331, 5.355, 7.328], [0.623, 7.555, 12.767], [8.602, 1.874, 5.739], [4.018, 3.652, 10.253], [1.222, 7.476, 8.002], [6.362, 3.542, 5.679], [3.753, 7.246, 7.103], [2.174, 0.802, 6.893], [5.76, 6.178, 11.139], [5.979, 4.816, 6.608], [10.334, 9.829, 8.488], [5.356, 10.391, 7.778], [4.13, 4.898, 9.205], [1.809, 9.721, 6.865], [2.143, 5.707, 13.572], [4.466, 3.63, 11.822], [3.577, 0.885, 6.072], [9.526, 0.789, 10.519], [5.527, 4.828, 12.045], [0.787, 8.952, 13.598], [8.545, 7.534, 8.458], [7.711, 5.704, 22.722], [8.0, 1.909, 18.848], [2.459, 6.823, 23.018], [2.339, 7.08, 20.889], [5.965, 7.565, 20.689], [9.461, 1.572, 23.019], [1.946, 7.926, 16.5], [7.709, 8.23, 22.529], [4.076, 4.496, 18.57], [4.209, 4.24, 24.118], [4.201, 2.983, 22.535], [5.96, 8.196, 24.481], [2.459, 1.574, 23.02], [8.011, 4.214, 15.62], [5.962, 6.822, 23.013], [4.209, 9.489, 24.116], [2.462, 5.389, 24.548], [6.072, 3.593, 17.325], [8.152, 4.433, 18.544], [0.706, 8.23, 22.532], [7.803, 8.356, 20.266], [3.484, 8.994, 15.673], [4.309, 3.152, 20.324], [5.963, 5.388, 24.542], [0.708, 2.98, 22.537], [4.387, 2.009, 18.646], [7.993, 6.288, 15.611], [5.961, 1.572, 23.018], [9.46, 2.944, 24.49], [2.457, 8.196, 24.488], [5.96, 0.136, 24.545], [2.461, 0.138, 24.546], [4.209, 0.457, 22.726], [7.709, 2.98, 22.534], [1.992, 5.355, 17.137], [9.472, 0.501, 19.154], [7.623, 3.098, 20.449], [2.432, 5.717, 18.989], [2.902, 0.588, 18.762], [6.329, 6.298, 16.607], [9.502, 9.59, 20.591], [0.71, 9.485, 24.117], [7.71, 9.484, 24.115], [9.461, 0.135, 24.546], [9.424, 7.031, 20.891], [2.127, 9.524, 19.962], [8.009, 6.894, 18.926], [0.853, 2.928, 20.422], [9.334, 4.44, 20.811], [7.711, 0.455, 22.728], [1.034, 3.712, 16.719], [4.033, 8.404, 20.356], [9.459, 8.193, 24.484], [0.678, 8.334, 20.43], [6.036, 4.422, 20.342], [7.712, 4.238, 24.114], [4.498, 10.036, 19.518], [9.459, 5.387, 24.544], [2.605, 1.799, 20.821], [0.711, 4.237, 24.121], [9.489, 1.817, 20.88], [5.959, 2.948, 24.486], [0.528, 6.926, 18.925], [0.711, 0.454, 22.727], [0.712, 5.702, 22.728], [2.459, 2.947, 24.491], [9.462, 6.821, 23.015], [4.201, 8.232, 22.532], [2.463, 4.282, 20.482], [4.209, 5.706, 22.727], [9.831, 6.25, 16.6], [5.011, 8.627, 14.267], [8.01, 2.998, 17.074], [1.366, 3.556, 14.796], [0.437, 4.31, 18.871], [7.559, 7.232, 13.931], [9.496, 5.612, 19.368], [5.484, 9.204, 16.725], [5.987, 1.953, 20.951], [0.104, 8.038, 16.718], [5.443, 7.447, 12.043], [8.313, 8.255, 16.452], [6.482, 8.584, 13.145], [2.49, 2.499, 17.194], [6.852, 1.631, 14.044], [3.808, 4.254, 15.376], [3.027, 10.386, 16.939], [9.836, 2.65, 16.965], [7.548, 1.239, 16.384], [3.958, 7.092, 18.829], [7.268, 10.0, 14.616], [7.689, 9.729, 18.662], [10.365, 9.43, 17.997], [5.892, 5.774, 18.541], [0.805, 1.38, 19.059], [4.361, 2.973, 16.744], [7.185, 9.737, 16.653], [5.056, 1.832, 15.463], [10.452, 2.33, 12.452]]}, "structure_after_r2SCAN": {"cell_angstrom": [10.5, 10.5, 30.0], "elements": "O O O O Si O O Si Si Si O O Si O O O O Si Si O O O O O Si Si O Si O O O O O Si Si Si O Si Si Si Si O O O O O O Si O O O O O O O O O O Si Si Si O O Si O O Si O O O Si O O O Hf O O Hf O O O Hf O O Hf O Hf Hf O O O O Hf Hf Hf O O O Hf Hf O O O O O O O Hf Hf Hf Hf O O Hf Hf O O O O Hf O O Hf Hf O Hf O Hf O O O Hf O O O O O O Hf O O O O O Ta O O O Ta O O Ta O O Ta O Ce O O O O O O O O Ce O Ta Ta O O", "tags": "010010111110011101101110100110101000000001110010011010100001000001101110212112121222212221121112211222222211111112221111121121121212121222221211111111111111111111111111111", "positions_angstrom": [[6.782, 2.084, 7.692], [1.263, 5.524, 10.911], [2.41, 1.189, 8.489], [6.141, 0.869, 5.452], [0.993, 6.1, 12.429], [6.708, 7.78, 6.72], [7.222, 6.141, 10.341], [0.216, 1.029, 11.661], [9.562, 3.773, 12.279], [8.275, 7.381, 10.091], [3.181, 3.625, 12.68], [4.824, 8.987, 5.573], [7.979, 6.825, 7.138], [5.188, 2.203, 12.122], [4.661, 6.175, 10.002], [10.883, 8.76, 14.85], [10.348, 5.186, 8.374], [2.553, 0.372, 9.886], [10.38, 5.366, 9.995], [9.706, 1.882, 8.094], [1.631, 1.178, 10.914], [8.125, 3.329, 12.92], [9.713, 6.761, 10.483], [5.014, 4.557, 7.889], [5.313, 0.835, 11.233], [10.426, 5.354, 6.758], [1.465, 5.712, 6.306], [2.735, 4.421, 14.021], [2.129, 9.354, 9.532], [2.702, 5.34, 8.584], [9.571, 4.112, 10.675], [10.083, 3.88, 6.202], [2.652, 9.364, 13.865], [9.359, 0.531, 8.928], [7.016, 2.098, 6.079], [4.957, 0.007, 6.18], [5.346, 5.989, 5.63], [6.513, 0.741, 8.549], [1.21, 9.049, 8.212], [5.143, 7.518, 6.24], [9.977, 2.309, 6.548], [7.82, 8.576, 11.071], [0.35, 10.281, 12.692], [10.205, 5.162, 12.968], [9.336, 6.486, 6.263], [7.905, 10.429, 8.567], [3.968, 0.239, 10.649], [2.366, 6.455, 7.457], [0.948, 1.643, 6.213], [6.18, 10.479, 12.263], [6.207, 1.279, 10.001], [7.331, 5.355, 7.328], [0.836, 7.712, 12.53], [8.602, 1.874, 5.739], [4.047, 3.608, 10.181], [1.222, 7.476, 8.002], [6.362, 3.542, 5.679], [3.753, 7.246, 7.103], [2.174, 0.802, 6.893], [5.819, 6.138, 11.124], [5.979, 4.816, 6.608], [10.334, 9.829, 8.488], [5.356, 10.391, 7.778], [4.13, 4.898, 9.205], [1.809, 9.721, 6.865], [2.238, 5.858, 13.454], [4.464, 3.62, 11.748], [3.577, 0.885, 6.072], [9.554, 0.806, 10.529], [5.557, 4.781, 12.003], [1.13, 9.049, 13.417], [8.545, 7.534, 8.458], [8.198, 6.253, 22.295], [8.274, 2.274, 18.551], [2.946, 7.372, 22.592], [2.848, 7.568, 20.458], [6.464, 8.026, 20.318], [9.948, 2.12, 22.593], [2.479, 7.948, 16.398], [8.196, 8.779, 22.103], [4.604, 4.893, 17.947], [4.696, 4.788, 23.692], [4.688, 3.531, 22.108], [6.447, 8.744, 24.054], [2.946, 2.123, 22.593], [8.998, 4.476, 15.533], [6.448, 7.37, 22.586], [4.696, 10.037, 23.689], [2.949, 5.938, 24.121], [6.571, 3.818, 16.679], [8.491, 4.776, 18.194], [1.194, 8.778, 22.105], [8.316, 8.845, 19.901], [3.888, 9.091, 15.434], [4.788, 3.606, 19.903], [6.45, 5.936, 24.115], [1.195, 3.529, 22.11], [4.899, 2.43, 18.263], [8.63, 6.527, 15.288], [6.448, 2.121, 22.591], [9.948, 3.493, 24.063], [2.944, 8.745, 24.061], [6.447, 0.685, 24.118], [2.948, 0.687, 24.119], [4.696, 1.006, 22.299], [8.196, 3.528, 22.107], [2.252, 5.294, 16.807], [9.939, 1.034, 18.725], [8.075, 3.62, 20.048], [2.953, 6.15, 18.398], [3.443, 0.949, 18.377], [6.915, 6.428, 16.1], [9.987, 10.12, 20.218], [1.197, 10.034, 23.69], [8.198, 10.033, 23.688], [9.948, 0.683, 24.12], [9.925, 7.562, 20.437], [2.681, 10.0, 19.654], [8.4, 7.304, 18.592], [1.352, 3.36, 20.029], [9.681, 5.021, 20.454], [8.198, 1.004, 22.301], [1.293, 3.568, 16.623], [4.542, 8.818, 19.945], [9.946, 8.742, 24.058], [1.159, 8.834, 19.972], [6.434, 4.915, 19.908], [8.199, 4.787, 23.688], [5.058, 10.443, 19.107], [9.946, 5.936, 24.117], [3.126, 2.302, 20.432], [1.198, 4.785, 23.694], [9.964, 2.364, 20.414], [6.446, 3.496, 24.059], [1.07, 7.206, 18.601], [1.198, 1.002, 22.3], [1.199, 6.251, 22.301], [2.946, 3.495, 24.065], [9.949, 7.37, 22.588], [4.688, 8.781, 22.105], [2.914, 4.76, 19.872], [4.696, 6.255, 22.3], [10.213, 6.522, 16.691], [5.406, 8.665, 14.168], [8.395, 3.221, 16.779], [1.5, 3.646, 14.683], [0.602, 4.469, 18.473], [8.05, 7.401, 13.613], [9.905, 6.037, 18.927], [5.988, 9.357, 16.53], [6.437, 2.465, 20.546], [0.626, 8.214, 16.63], [5.625, 7.418, 12.039], [8.786, 8.487, 16.161], [6.805, 8.627, 12.914], [2.974, 2.573, 16.818], [6.993, 1.699, 13.813], [4.048, 4.494, 15.005], [3.466, 10.522, 16.646], [10.138, 2.296, 16.85], [7.814, 1.497, 15.952], [4.511, 7.491, 18.377], [7.632, 10.128, 14.29], [8.26, 10.156, 18.244], [10.963, 9.636, 17.873], [6.402, 6.217, 18.101], [1.354, 1.797, 18.698], [4.725, 3.341, 16.387], [7.644, 9.964, 16.332], [5.307, 2.063, 15.117], [10.434, 2.398, 12.473]]}, "run_times": ["melt and quench of 2 cells with the learned potential PET-MAD, 64 runs (171 atoms): 2,213 to 5,624 s each on 4 vCPUs (AMD EPYC, Intel Xeon).", "r²SCAN relaxation, 128 runs (171 atoms): 453 to 12,162 s each on 16 vCPUs (AMD EPYC, Intel Xeon).", "HSE06 single point, 4 runs (171 atoms): 829 to 1,451 s each on 16 vCPUs (Intel Xeon)."]}